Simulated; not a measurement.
{"formula": "Zn3GeF8", "space_group": "Cm", "property": "band gap under pressure", "method": {"name": "r²SCAN, from cells of slightly less and more volume with the shape and atoms relaxed, at 0 K", "program": "dft", "known_error": "In our tests of r²SCAN on nine mostly stiff crystals without moments, the gap's dE/d ln V was on average 1.0 eV from the measured one and its dE/dP 7 meV per GPa, though a soft crystal's error per GPa can be many times that."}, "notes": ["The remaining notes are on the crystal's structure and ground state.", "The gap of a halide in r²SCAN is typically 25 to 35% too narrow, by our tests."], "caution": "Some of these results are doubtful; see the notes after them.", "structure": {"cell": {"a": 11.859, "b": 4.043, "c": 8.553, "beta": 116.78}, "sites": [["Zn", "2a", 0, 0, 0], ["Zn", "2a", 0.0907, 0, 0.4676], ["Zn", "2a", 0.2743, 0, 0.9261], ["Ge", "2a", 0.3608, 0, 0.4214], ["F", "2a", 0.0947, 0, 0.87], ["F", "2a", 0.1039, 0, 0.2546], ["F", "2a", 0.2372, 0, 0.6773], ["F", "2a", 0.3198, 0, 0.1887], ["F", "2a", 0.4666, 0, 0.9897], ["F", "2a", 0.5437, 0, 0.4758], ["F", "2a", 0.8172, 0, 0.9472], ["F", "2a", 0.9073, 0, 0.4063]], "relaxed_in": "r²SCAN", "starting_structure": "a calculated one from the Alexandria database"}, "values": {"gap_slope_with_pressure_meV_per_GPa": null, "gap_slope_with_log_volume_eV": null, "least_direct_gap_slope_with_log_volume_eV": 0.24, "hydrostatic_bulk_modulus_GPa": 24.7}, "ground_state": {"method": "r²SCAN", "program": "dft", "energy_above_hull_meV_per_atom": 109, "band_gap_eV": 4.53, "magnetic_order": "none"}, "notes_on_the_results": {"notes": ["With 2% less and more volume (steps of 0.02 in ln V), and the shape and atoms relaxed, the pressure changes by +0.51 and −0.48 GPa, which is a bulk modulus of 24.7 GPa. Each 1% of volume changes a by 0.22%, b by 0.16% and c by 0.46%, and the angles too.", "The r²SCAN gap changes by −55 meV when squeezed and by +44 meV when stretched. Those make no single slope. The squeezed side alone gives a dE/d ln V of 2.76 eV and the stretched side 2.22, and neither counts as a result.", "The least direct gap changes by −5 meV when squeezed and by +4 meV when stretched, so its dE/d ln V is 0.24 eV and its dE/dP is −9.8 meV per GPa.", "In this method a strain lowers the structure's energy, so it is mechanically unstable, and these results are for it with its symmetry kept.", "A slope of under 1 eV in the volume is within the method's error, so even its sign is unsure."]}, "run_times": {"this_property": ["r²SCAN relaxation in a fixed cell, 7 runs (12 atoms, 240 k-points): from 13 s (2 steps) to 23 s (6 steps) on 16 vCPUs (AMD EPYC), summing to 2.0 min.", "r²SCAN single point with band energies, 3 runs (12 atoms, bands at 63 k-points): from 17 s (60 k-points) to 19 s (54 k-points) on 4 vCPUs (AMD EPYC), summing to 53 s.", "Together these used 36 vCPU-minutes."]}}